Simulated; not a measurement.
{"formula": "Nd2Te3", "space_group": "Pnma", "property": "the gap in a hybrid whose exact exchange follows the crystal's screening at every distance", "method": {"name": "a range-separated dielectric-dependent hybrid, starting from the crystal as relaxed in r²SCAN+rVV10", "program": "dft", "run_in": "DD-RSH-CAM", "in_general": "DD-RSH-CAM (Chen et al., 2018, Phys. Rev. Materials 2, 073803) has full exact exchange at short range, and at long range a share 1/ε∞, by r²SCAN. Elements beyond Ni bring spin–orbit coupling, except beside some lanthanides. Zero-point motion is omitted. On 37 semiconductors without O or Cu, at measured cells, its mean error was 0.16 eV, and plain HSE06's 0.22. Many oxides' gaps are 0.5 to 1 eV too wide. The DFT code gives the permittivity, the screening and the levels. Our own scripts fit the range, and find the band edges, taking levels between the k-mesh's points from a like hybrid of shorter range.", "caveats": ["Our PAW files hold the 4f electrons of Nd in the core, as those of a trivalent ion, so its 4f moments and levels are left out unless a method treats that shell by name."]}, "notes": ["The 4f electrons of Nd are held in the core, so this is the gap between the other bands, and any 4f level inside it is missed. The hybrid's stated error wasn't measured on such crystals.", "The DFT code can't include spin–orbit coupling with that core, and with Te present the coupling may narrow the gap, by anything from next to nothing to some tenths of an eV or more."], "structure": {"cell": {"a": 12.294, "b": 4.411, "c": 11.982}, "sites": [["Nd", "4c", 0.0166, 0.25, 0.1874], ["Nd", "4c", 0.1961, 0.25, 0.4985], ["Te", "4c", 0.1193, 0.25, 0.9428], ["Te", "4c", 0.2748, 0.25, 0.1982], ["Te", "4c", 0.4569, 0.25, 0.8764]], "relaxed_in": "r²SCAN+rVV10", "starting_structure": "a measured one from the Crystallography Open Database"}, "values": {"band_gap_by_DD-RSH-CAM_in_eV": 0.34, "excess_of_the_least_direct_gap_over_the_band_gap_by_DD-RSH-CAM_in_eV": 0, "electronic_permittivity_by_r²SCAN": 11.49, "inverse_range_of_the_screening_in_Å⁻¹": 1.2}, "notes_on_the_results": {"notes": ["The DFT code calculated the crystal as relaxed in r²SCAN+rVV10, with no atom moved, and made its orbitals self-consistent in the dielectric-dependent hybrid DD-RSH-CAM. Here its share of exact exchange falls from 100% at short range to 8.7% at long range, and the rest is PBE's. The share is half way down when two electrons are 0.40 Å apart.", "The share at long range is the inverse of the electronic permittivity, which by perturbation theory in r²SCAN is 11.5, the mean of the principal values 11.3, 11.4 and 11.7.", "The inverse range, μ = 1.20 Å⁻¹, is fitted to the screening, as calculated at 1504 wavevectors in the random-phase approximation on r²SCAN's bands.", "Band gap in DD-RSH-CAM, without spin–orbit coupling: 0.34 eV, direct, at Γ."]}, "run_times": {"this_calculation": ["r²SCAN DFPT permittivity and Born charges with their ground state (20 atoms, 72 k-points, 256-point k-mesh for the field's response in a reduced basis): 26 min on 16 vCPUs (Intel Xeon).", "RPA@r²SCAN dielectric matrix at one q-point with its ground state (20 atoms, 2 k-points, 2,710 empty bands, 100 eV screening cutoff): 2.0 min on 16 vCPUs (AMD EPYC).", "DD-RSH-CAM single point (20 atoms, 20 k-points): 3.6 min on 32 vCPUs (AMD EPYC).", "DD-RSH-CAM's screened stand-in single point with band energies, 3 runs (20 atoms, 20 k-points): from 7.2 min to 8.4 min (both of those: bands at 5 k-points) on 32 vCPUs, summing to 23 min.", "Together these used 22 vCPU-hours."]}}